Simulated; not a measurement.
{"formula": "Li6OsN4", "space_group": "P4_2/nmc", "property": "band gap and magnetic moments under pressure", "method": {"name": "r²SCAN, from cells of slightly less and more volume with the shape and atoms relaxed, at 0 K", "program": "dft", "known_error": "In our tests of r²SCAN on nine mostly stiff crystals without moments, the gap's dE/d ln V was on average 1.0 eV from the measured one and its dE/dP 7 meV per GPa, though a soft crystal's error per GPa can be many times that, and those tests say nothing of a magnet's slopes."}, "notes": ["The slopes leave out spin–orbit coupling, which can change them.", "The remaining notes are on the crystal's structure and ground state.", "With spin–orbit coupling a gap in r²SCAN is usually too narrow, so it needn't be nearer the real one than the gap without.", "The magnetic orders were compared without spin–orbit coupling, which is strong on Os, and can change which is lowest.", "r²SCAN can choose the wrong magnetic order, or give one to a crystal that really has none."], "caution": "Some of these results are doubtful; see the notes after them.", "structure": {"origin_choice": 2, "cell": {"a": 6.647, "c": 4.854}, "sites": [["Li", "4d", 0.25, 0.25, 0.155], ["Li", "8f", 0.5358, 0.4642, 0.25], ["Os", "2a", 0.75, 0.25, 0.75], ["N", "8g", 0.25, -0.0038, 0.4414]], "relaxed_in": "r²SCAN", "starting_structure": "a calculated one from the Materials Project"}, "values": {"gap_slope_with_pressure_meV_per_GPa": -4.3, "gap_slope_with_log_volume_eV": 0.37, "least_direct_gap_slope_with_log_volume_eV": 0.39, "log_moment_slope_with_log_volume": 0.05, "hydrostatic_bulk_modulus_GPa": 86.9}, "ground_state": {"method": "r²SCAN", "program": "dft", "energy_above_hull_meV_per_atom": 0, "band_gap_eV": 0.37, "band_gap_with_spin_orbit_eV": 0.26, "magnetic_order": "antiferromagnetic"}, "notes_on_the_results": {"notes": ["With 1% less and more volume (steps of 0.01 in ln V), and the shape and atoms relaxed, in the same magnetic order, the pressure changes by +0.89 and −0.85 GPa, which is a bulk modulus of 86.9 GPa. Each 1% of volume changes a by 0.30% and c by 0.41%.", "The r²SCAN gap changes by −4 meV when squeezed and by +3 meV when stretched, so dE/d ln V is 0.37 eV and dE/dP is −4.3 meV per GPa.", "The gap stays direct, so the least direct gap has nearly the same slope.", "The integral of the spin density's size, which is 0.18 μB per atom, changes by −0.05% when squeezed and by +0.05% when stretched, so d ln m/d ln V is 0.05.", "A slope of under 1 eV in the volume is within the method's error, so even its sign is unsure.", "The remaining notes are on the crystal's structure and ground state.", "Without a U, the gap in r²SCAN of a compound with moments on an open d shell can be several times too narrow."]}, "run_times": {"this_property": ["r²SCAN relaxation in a fixed cell, 5 runs (44 atoms, 5×5×5 k-mesh, spin-polarised): from 16 s (4 steps) to 62 s (5 steps) on 16 vCPUs, summing to 3.1 min.", "r²SCAN single point with band energies, 3 runs (44 atoms, 5×5×5 k-mesh, bands at 36 k-points, spin-polarised): 21 to 45 s each on 16 vCPUs (Intel Xeon), summing to 93 s.", "Together these used 74 vCPU-minutes."]}}